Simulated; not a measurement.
{"formula": "Sr3CaIrO6", "space_group": "R-3c", "property": "electric field gradients and quadrupole couplings", "method": {"name": "r²SCAN", "program": "dft", "known_error": "These runs use the DFT code's usual PAW data, as the ground state did."}, "notes": ["The gradients are for atoms at rest. Vzz is the tensor's principal value of largest size. A coupling is the size of eQVzz/h, for the isotope's tabulated quadrupole moment Q (Stone, IAEA, INDC(NDS)-0833, 2021).", "Spin–orbit coupling is left out, which can move the gradients at and beside Ir. In our tests it moved some heavy elements' by next to nothing, and Bi's in Bi₂Se₃ by over half.", "The gradient at Ir depends on how its open d shell is filled, which spin–orbit coupling, left out here, can change. In our tests on four salts of Fe with nearly degenerate d orbitals, the splittings were mostly 1.6 to 3 times too large.", "The remaining notes are on the crystal's structure and ground state.", "The magnetic orders were compared without spin–orbit coupling, which is strong on Ir, and can change which is lowest.", "r²SCAN can choose the wrong magnetic order, or give one to a crystal that really has none."], "caution": "The crystal's structure or ground state is in some doubt; see the notes after the results.", "structure": {"cell": {"a": 9.743, "c": 11.459}, "sites": [["Sr", "18e", 0.3639, 0, 0.25], ["Ca", "6a", 0, 0, 0.25], ["Ir", "6b", 0, 0, 0], ["O", "36f", 0.0239, 0.1798, 0.3946]], "relaxed_in": "r²SCAN", "starting_structure": "a calculated one from the Materials Project"}, "values": {"sites": {"Sr": {"Vzz_1e21_V_per_m2": -5.57, "asymmetry": 0.53, "isotope": "87Sr", "quadrupole_coupling_size_MHz": 41.0, "highest_NQR_line_MHz": 6.68}, "Ca": {"Vzz_1e21_V_per_m2": -5.8, "asymmetry": 0.08, "isotope": "43Ca", "quadrupole_coupling_size_MHz": 5.72, "highest_NQR_line_MHz": 1.22}, "Ir": {"Vzz_1e21_V_per_m2": -28.7, "asymmetry": 0.37, "Vzz_axis": "at 78° to its shortest bond (to O)", "isotope": "191Ir", "quadrupole_coupling_size_MHz": 565, "highest_NQR_line_MHz": 289}, "O": {"Vzz_1e21_V_per_m2": 9.31, "asymmetry": 0.1, "isotope": "17O", "quadrupole_coupling_size_MHz": 5.76, "highest_NQR_line_MHz": 1.73}}}, "ground_state": {"method": "r²SCAN", "program": "dft", "energy_above_hull_meV_per_atom": 0, "magnetic_order": "ferromagnetic"}, "notes_on_the_results": {"notes": ["By Löwdin's projections in the DFT code, Ir's d orbitals hold 7.06 electrons, and dxy + dx²−y² − (dxz + dyz)/2 − dz² is −0.46, with z along the axis of Vzz. These counts move charge from anions to cations, so they compare only between sites with like neighbours, and to about 0.03 electron. A positive imbalance makes Vzz more positive, but uneven p orbitals, which aren't counted, often outweigh it.", "The gradient at Ir is less sure than the known error says.", "The gradients are those of the magnetic state, whose order, uneven filling of the orbitals or slight distortion can give a site a gradient or an asymmetry that the structure's symmetry forbids. Where it makes a site's atoms differ, the largest is given. Vzz runs from −5.57 to −4.94 at Sr and from +7.93 to +9.31 at O. An NQR line leaves out the hyperfine field of that order, which would split it.", "The remaining notes are on the crystal's structure and ground state.", "A distortion to a lower symmetry strains the crystal by up to 0.8% and shifts atoms by up to 0.03 Å, which is averaged out in the structure that is given.", "Without a U, the gap in r²SCAN of a compound with moments on an open d shell can be several times too narrow.", "We don't give the band gap with spin–orbit coupling, which is in doubt."]}, "run_times": {"this_property": ["r²SCAN single point with electric field gradients (22 atoms, 128 k-points, spin-polarised): 3.7 min on 4 vCPUs (Intel Xeon).", "r²SCAN single point (22 atoms, 128 k-points, spin-polarised): 58 s on 16 vCPUs (Intel Xeon).", "Together these used 30 vCPU-minutes."]}}